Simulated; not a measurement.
{"title": "Ligand exchange on a hydrogen-ended face, on diamond(111), with one H on each top C atom: SiMe₃(NMe₂) binds at C–H and loses NMe₂ as HNMe₂", "sort": "ligand exchange on a hydrogen-ended face", "process": "Steps of this sort occur in an inhibitor's adsorption for area-selective deposition. These molecules and this surface are one of many combinations that were calculated for comparison, and need not be a working process.", "equation": "C–H* + SiMe₃(NMe₂) → C–SiMe₃* + HNMe₂", "notation": "A star marks what is bound to the surface. Me is methyl and NMe₂ is dimethylamido.", "surface": "diamond(111), with one H on each top C atom", "molecules": ["SiMe₃(NMe₂), (dimethylamino)trimethylsilane (DMATMS)", "HNMe₂, dimethylamine"], "series": [{"series": "on several surfaces: SiMe₃(NMe₂) binds at X–H and loses NMe₂ as HNMe₂", "what_changes": "the surface", "here": "diamond(111), with one H on each top C atom"}], "method": {"slab": "The slab was cut from the bulk crystal, with 3 bilayers and an H-capped back. The lowest bilayer and its H are held. The cell has r²SCAN+rVV10's own lattice constants. For this record DFT relaxed all but the 48 held atoms of the slab's 128 (C₉₆H₃₂), in a periodic cell of 10.06 by 10.06 Å at 120° (0.88 nm²) that is 25 Å high.", "dft": "Plane-wave PAW DFT in our DFT code, with a cutoff of 510 eV (around which the plane waves fade out), a 2×2 mesh of k-points shifted from Γ by 0.5 and 0.5 of a step, Gaussian smearing of 0.01 eV and a dipole correction. Each gas is one molecule in a box, at the same cutoff. Structures were converged on r²SCAN+rVV10's own forces, to 0.03 eV/Å unless a doubt says otherwise, by our optimiser, in which a learned potential only chooses the next point. Each energy is then a single point with a search for lower electronic states, magnetic ones included. The values in HSE06-D3(BJ), rev-vdW-DF2, RPBE and ωB97M-V are such single points on r²SCAN+rVV10's structures, and not those methods' own minima or saddles. RPBE has no dispersion term, so can put a state that dispersion binds, as it does a large adsorbed molecule, far too high.", "search": "Paths were searched with the potential PET-MAD (PET-MAD-S 1.6, learned from r²SCAN without spin), with D3(BJ) added. From 1 choice of reacting atoms it relaxed 198 poses with the bonds half made, tried to climb from 13 of them to saddles, and drove the bonds from 20 other starts, and found 20 paths, repeats included. A second learned potential made 124 further searches for saddles and relaxed 200 poses of the adsorbed gas. 4 of the lowest paths were then tried in DFT. The record gives one that runs downhill from the gas if there is one, and otherwise the lowest, preferring those without side reactions. Each saddle has a negative curvature in DFT, and was followed down on both sides. A lower path, or another reaction altogether, may exist. Any barrier between the gas and the path's start wasn't searched for in DFT.", "clusters": "A value “on a cluster” is the slab's in ωB97M-V, plus the named method's less ωB97M-V's on C9H25NSi, which is cut from each structure around the reacting atoms, with H on its 9 cut bonds. A gas is its own cluster. Those runs are our DFT code's, all-electron and scalar-relativistic, with the functionals in x2c-TZVPPall with added diffuse functions, and with no counterpoise correction. CCSD(T) is on restricted Hartree–Fock orbitals, with a frozen core and frozen natural orbitals, in x2c-TZVPPall, and MP2 adds the step to x2c-QZVPPall with diffuse functions, without extrapolating. Whatever the cluster leaves out, such as most of a molecule's binding by dispersion, stays the hybrid's. As a test of the cut, the change from r²SCAN+rVV10 to ωB97M-V in the reaction energy differs by 0.17 eV between cluster and slab, or 12% of that value.", "zero_point_terms": "They are harmonic, from the vibrations of 12 atoms at and around the reacting bonds, with all the others held. Each is for r²SCAN+rVV10's own states, and needn't suit a method whose value is between others. None is given for a value whose free molecule isn't wholly among those atoms. ", "warnings": "The optimiser's points go through the program's interface for dynamics, which can warn of a trajectory's energy whenever the search jumps to an unrelated structure. A real change of electronic state at a given structure shows against its single point, and is then listed as a doubt."}, "known_errors": ["This sort of step hasn't been checked against measurements. Where 17 of our saddles' energies from the gas were set against experiments, mostly for small molecules on silicon and metals, r²SCAN+rVV10 was off by 0.38 eV on average (70% of their mean size), and too low in 16. On the same structures the error was 0.30 eV (55%) in rev-vdW-DF2, 0.28 eV (51%) in RPBE.", "In 97 random steps of this kind, searched with one potential, a second search with twice the tries found a path more than 0.1 eV lower, or one with no barrier, in 16, where barriers averaged 0.9 eV. Three slower ones hadn't ended, and neither search can find a mechanism that wasn't among its routes.", "On our structures, mostly of non-metals, VASP's single points repeated 133 of r²SCAN+rVV10's barriers to 0.008 eV on average (1% of their mean size), and 159 reaction energies to 0.012 eV (1%). A finer k-mesh moved such values by under 0.01 eV on average (under 1%), and by 0.17 eV at most.", "Energies are electronic ones, extrapolated to no smearing, with no zero-point, thermal or entropy terms and no spin–orbit coupling. They hold for this slab and coverage, and the slab's size wasn't varied for this case."], "doubts": ["Some of these results are doubtful; see the notes after them."], "reacting_bonds": {"site_and_mechanism": "at a CH bonded to three C, with that group's own hydrogen", "bonds_to_form": ["H127–N143", "Si129–C95"], "bonds_to_break": ["C95–H127"], "bonds_free_to_break_or_stay": ["Si129–N143"]}, "outcome": "One saddle was found on the path.", "values": [{"quantity": "barrier", "definition": "The energy of the saddle less that of the path's start.", "eV": {"r²SCAN+rVV10": 4.03, "CCSD(T) on a cluster": null, "HSE06-D3(BJ)": 4.22, "rev-vdW-DF2": 3.87, "RPBE": 4.4, "ωB97M-V": 4.45}, "agreement": "The slab's 4 methods with dispersion span 0.58 eV, or 14% of r²SCAN+rVV10's value.", "zero_point_term_to_add_eV": {"r²SCAN+rVV10": -0.05}}, {"quantity": "saddle's energy from the gas", "definition": "The energy of the saddle less that of the reactants apart. It's negative where the saddle lies below the gas's level.", "eV": {"r²SCAN+rVV10": 3.54, "CCSD(T) on a cluster": null, "HSE06-D3(BJ)": 3.69, "rev-vdW-DF2": 3.43, "RPBE": 4.67, "ωB97M-V": 3.85}, "agreement": "The slab's 4 methods with dispersion agree on the sign, and span 0.42 eV, or 12% of r²SCAN+rVV10's value. RPBE, without dispersion, has the same sign as r²SCAN+rVV10."}, {"quantity": "reverse barrier", "definition": "The energy of the saddle less that of the path's end.", "eV": {"r²SCAN+rVV10": 2.44, "CCSD(T) on a cluster": null, "HSE06-D3(BJ)": 2.74, "rev-vdW-DF2": 2.34, "RPBE": 2.36, "ωB97M-V": 2.96}, "agreement": "The slab's 4 methods with dispersion span 0.62 eV, or 25% of r²SCAN+rVV10's value.", "zero_point_term_to_add_eV": {"r²SCAN+rVV10": -0.02}}, {"quantity": "largest rise", "definition": "Each method's own largest rise from one state to a later one, between the reactants and the products, among the states that it calculated. In r²SCAN+rVV10 it's from the path's start to the saddle.", "eV": {"r²SCAN+rVV10": 4.03, "CCSD(T) on a cluster": null, "HSE06-D3(BJ)": 4.22, "rev-vdW-DF2": 3.87, "RPBE": 4.67, "ωB97M-V": 4.45}, "agreement": "The slab's 4 methods with dispersion span 0.58 eV, or 14% of r²SCAN+rVV10's value.", "zero_point_term_to_add_eV": {"r²SCAN+rVV10": -0.05}}, {"quantity": "adsorption energy", "definition": "The energy of the path's start less that of the reactants apart. It's negative where the gas binds, before it reacts. Only places near the reacting sites were searched.", "eV": {"r²SCAN+rVV10": -0.49, "CCSD(T) on a cluster": -0.6, "HSE06-D3(BJ)": -0.53, "rev-vdW-DF2": -0.44, "RPBE": 0.27, "ωB97M-V": -0.6}, "agreement": "The slab's 4 methods with dispersion agree on the sign, and span 0.16 eV, or 33% of r²SCAN+rVV10's value. RPBE, without dispersion, has the opposite sign to r²SCAN+rVV10."}, {"quantity": "reaction energy", "definition": "The energy of the products apart less that of the reactants apart. It's negative where the step releases energy. The surface after was relaxed from this path's end, and may not be in its lowest form.", "eV": {"r²SCAN+rVV10": 1.47, "CCSD(T) on a cluster": 1.28, "HSE06-D3(BJ)": 1.33, "rev-vdW-DF2": 1.44, "RPBE": 2.17, "ωB97M-V": 1.31}, "agreement": "The slab's 4 methods with dispersion agree on the sign, and span 0.16 eV, or 11% of r²SCAN+rVV10's value. RPBE, without dispersion, has the same sign as r²SCAN+rVV10."}, {"quantity": "reaction energy before anything leaves", "definition": "The energy of the path's end less that of the reactants apart.", "eV": {"r²SCAN+rVV10": 1.1, "CCSD(T) on a cluster": 0.86, "HSE06-D3(BJ)": 0.95, "rev-vdW-DF2": 1.08, "RPBE": 2.31, "ωB97M-V": 0.89}, "agreement": "The slab's 4 methods with dispersion agree on the sign, and span 0.21 eV, or 19% of r²SCAN+rVV10's value. RPBE, without dispersion, has the same sign as r²SCAN+rVV10."}, {"quantity": "desorption energy of what leaves", "definition": "The energy of the products apart less that of the path's end. It includes the surface's relaxation afterwards, and no barrier to it was searched for.", "eV": {"r²SCAN+rVV10": 0.37, "CCSD(T) on a cluster": 0.42, "HSE06-D3(BJ)": 0.38, "rev-vdW-DF2": 0.35, "RPBE": -0.13, "ωB97M-V": 0.42}, "agreement": "The slab's 4 methods with dispersion agree on the sign, and span 0.07 eV, or 19% of r²SCAN+rVV10's value. RPBE, without dispersion, has the opposite sign to r²SCAN+rVV10."}], "notes": ["Where two minima follow each other on the path, the saddle between them wasn't located. They can differ in conformation or in bonding.", "A separate search over sites and conformers found no product of this equation alone that lies more than 0.05 eV below this path's.", "No rate is given, since the barrier or the vibrations that were calculated don't support one.", "CCSD(T) on a cluster gave no energy for the saddle. A closed shell or a doublet on the cluster can't stand for the slab's spin."], "states": {"about": "All of these are r²SCAN+rVV10's, unless a key names another method. An atom's number is its place in the cell, and a bonded neighbour is any atom within about 1.3 times the sum of the covalent radii, which at a saddle can be a mere contact. Energies count from the surface before the step, with any arriving gas far away. An imaginary wavenumber is from DFT's curvature along a direction that the optimiser's model gave, so its size is a lower limit. Stiff vibrations are the harmonic ones above 1300 cm⁻¹, of the atoms around the reacting bonds alone. Atoms' moments are Hirshfeld's. A slab's gap and edges are those of the whole thin slab at its k-points, surface states and underside included, so they aren't the material's own. Those points omit Γ, so they can overstate even the slab's gap, and serve only to compare states. Where a molecule has no bound empty level, its LUMO is a state of its box. The dipole is the whole cell's, and is positive where its positive end is on top.", "in_order": [{"state": "the surface before the step", "is": "a minimum", "lengths_Å": {"C95–H127": 1.1}, "stiff_vibrations_per_cm": [1312, 1316, 2924], "bonded_neighbours_Å": {"C95": "H127 1.10, C75 1.53, C74 1.53, C79 1.53", "H127": "C95 1.10"}, "bader_charges_e": {"C95": 0.02, "H127": -0.04}, "gap_eV": {"r²SCAN+rVV10": 3.38, "HSE06-D3(BJ)": 3.79}, "band_edges_from_the_vacuum_eV": {"r²SCAN+rVV10": {"highest_filled": -3.97, "lowest_empty": -0.59}, "HSE06-D3(BJ)": {"highest_filled": -4.4, "lowest_empty": -0.61}}, "dipole_e_Å": -0.02}, {"state": "the arriving gas", "is": "a molecule of SiC₅H₁₅N", "lengths_Å": {"Si129–N143": 1.73}, "bonded_neighbours_Å": {"Si129": "N143 1.73, C134 1.87, C130 1.87, C138 1.88", "N143": "C144 1.45, C142 1.45, Si129 1.73"}, "bader_charges_e": {"Si129": 3.02, "N143": -1.51}, "homo_lumo_gap_eV": {"r²SCAN+rVV10": 4.76, "HSE06-D3(BJ)": 5.12}}, {"state": "the path's start", "is": "a minimum", "energy_eV": -0.49, "lengths_Å": {"H127–N143": 2.75, "Si129–C95": 4.92, "C95–H127": 1.1, "Si129–N143": 1.74}, "stiff_vibrations_per_cm": [1327, 1330, 2934], "bonded_neighbours_Å": {"C95": "H127 1.10, C79 1.53, C74 1.53, C75 1.53", "H127": "C95 1.10", "Si129": "N143 1.74, C130 1.87, C134 1.87, C138 1.88", "N143": "C142 1.45, C144 1.45, Si129 1.74"}, "bader_charges_e": {"C95": 0.01, "H127": -0.01, "Si129": 3.01, "N143": -1.5, "sum over the atoms from the gas": -0.02}, "gap_eV": {"r²SCAN+rVV10": 3.18, "HSE06-D3(BJ)": 3.5}, "dipole_e_Å": 0.05}, {"state": "intermediate 1", "is": "a minimum", "energy_eV": -0.49, "lengths_Å": {"H127–N143": 2.72, "Si129–C95": 4.85, "C95–H127": 1.1, "Si129–N143": 1.74}}, {"state": "the saddle", "is": "a saddle", "energy_eV": 3.54, "lengths_Å": {"H127–N143": 1.02, "Si129–C95": 3.35, "C95–H127": 2.77, "Si129–N143": 2.26}, "angles_deg": {"C95–H127–N143": 138, "Si129–N143–H127": 96, "H127–C95–Si129": 48, "N143–Si129–C95": 77}, "imaginary_wavenumber_per_cm": 49, "stiff_vibrations_per_cm": [1476, 3444], "bonded_neighbours_Å": {"C95": "C75 1.51, C79 1.52, C74 1.52", "H127": "N143 1.02", "Si129": "C134 1.89, C138 1.91, C130 1.92, N143 2.26", "N143": "H127 1.02, C144 1.47, C142 1.47, Si129 2.26"}, "bader_charges_e": {"C95": -0.17, "H127": 0.4, "Si129": 2.32, "N143": -1.14}, "moments_muB": {"cell": 0.0, "C95": 0.32, "Si129": -0.3}, "gap_eV": {"r²SCAN+rVV10": 1.96, "HSE06-D3(BJ)": 2.48}, "dipole_e_Å": 0.09}, {"state": "intermediate 2", "is": "a minimum", "energy_eV": 1.11, "lengths_Å": {"H127–N143": 1.01, "Si129–C95": 2.06, "C95–H127": 5.57, "Si129–N143": 5.47}}, {"state": "the path's end", "is": "a minimum", "energy_eV": 1.1, "lengths_Å": {"H127–N143": 1.01, "Si129–C95": 2.06, "C95–H127": 6.3, "Si129–N143": 5.19}, "stiff_vibrations_per_cm": [1476, 3491], "bonded_neighbours_Å": {"C95": "C79 1.56, C74 1.56, C75 1.56, Si129 2.06", "H127": "N143 1.01", "Si129": "C138 1.90, C134 1.90, C130 1.90, C95 2.06", "N143": "H127 1.01, C142 1.45, C144 1.45"}, "bader_charges_e": {"C95": -0.62, "H127": 0.34, "Si129": 2.76, "N143": -1.04}, "gap_eV": {"r²SCAN+rVV10": 3.16, "HSE06-D3(BJ)": 3.59}, "dipole_e_Å": 0.08}, {"state": "the surface after the step", "is": "a minimum", "lengths_Å": {"Si129–C95": 2.06}, "bonded_neighbours_Å": {"C95": "C74 1.56, C75 1.56, C79 1.56, Si129 2.06", "Si129": "C134 1.90, C130 1.90, C138 1.90, C95 2.06"}, "bader_charges_e": {"C95": -0.62, "Si129": 2.76}, "gap_eV": {"r²SCAN+rVV10": 3.33, "HSE06-D3(BJ)": 3.76}, "band_edges_from_the_vacuum_eV": {"r²SCAN+rVV10": {"highest_filled": -3.95, "lowest_empty": -0.62}, "HSE06-D3(BJ)": {"highest_filled": -4.42, "lowest_empty": -0.66}}, "dipole_e_Å": -0.01}, {"state": "the leaving gas", "is": "a molecule of C₂H₇N", "lengths_Å": {"H127–N143": 1.01}, "stiff_vibrations_per_cm": [1476, 3512], "bonded_neighbours_Å": {"H127": "N143 1.01", "N143": "H127 1.01, C144 1.45, C142 1.45"}, "bader_charges_e": {"H127": 0.34, "N143": -1.03}, "homo_lumo_gap_eV": {"r²SCAN+rVV10": 5.15, "HSE06-D3(BJ)": 5.6}}]}, "structures": {"about": "Positions in Å of the reacting groups and the atoms that hold them, with the vacuum along +z. The slab is periodic in its plane, so two bonded atoms may be printed a cell apart. The minima and saddles are r²SCAN+rVV10's.", "the path's start": "C74 1.26 -0.73 11.21; C75 0.00 1.45 11.21; C79 2.51 1.45 11.22; C95 1.26 0.73 11.71; H127 1.25 0.73 12.81; Si129 -0.55 0.83 16.28; C130 -1.39 2.40 15.71; H131 -0.97 3.29 16.18; H132 -1.30 2.52 14.62; H133 -2.45 2.37 15.95; C134 -1.51 -0.68 15.74; H135 -1.16 -1.59 16.23; H136 -1.43 -0.83 14.66; H137 -2.57 -0.56 15.98; C138 -0.45 0.85 18.15; H139 0.04 -0.05 18.54; H140 -1.45 0.89 18.60; H141 0.10 1.72 18.51; C142 1.89 1.92 15.62; N143 1.03 0.76 15.55; C144 1.80 -0.47 15.65; H145 1.32 2.84 15.44; H146 2.67 1.86 14.85; H147 2.41 2.02 16.59; H148 1.15 -1.34 15.50; H149 2.30 -0.58 16.62; H150 2.57 -0.49 14.87", "the saddle": "C74 1.25 -0.71 11.25; C75 0.01 1.45 11.25; C79 2.50 1.45 11.25; C95 1.25 0.73 11.72; H127 2.79 -0.20 13.83; Si129 0.77 0.83 15.04; C130 -0.61 2.16 14.97; H131 -1.31 2.07 14.14; H132 -1.18 2.01 15.90; H133 -0.21 3.17 14.98; C134 -0.20 -0.76 15.33; H135 -0.49 -0.80 16.38; H136 0.31 -1.70 15.10; H137 -1.11 -0.74 14.73; C138 1.42 1.41 16.74; H139 2.02 0.67 17.27; H140 0.55 1.64 17.37; H141 2.01 2.33 16.68; C142 3.91 0.80 15.20; N143 2.81 -0.11 14.84; C144 3.01 -1.44 15.44; H145 3.71 1.79 14.80; H146 4.86 0.44 14.81; H147 3.98 0.87 16.29; H148 2.35 -2.16 14.97; H149 2.79 -1.39 16.51; H150 4.05 -1.78 15.31", "the path's end": "C74 1.26 -0.72 11.25; C75 0.00 1.45 11.25; C79 2.51 1.45 11.25; C95 1.26 0.73 11.81; H127 6.48 -2.08 14.71; Si129 1.27 0.72 13.88; C130 0.34 2.11 14.77; H131 -0.73 2.19 14.54; H132 0.42 1.87 15.84; H133 0.78 3.10 14.64; C134 0.53 -0.78 14.77; H135 0.70 -0.58 15.84; H136 1.00 -1.73 14.54; H137 -0.55 -0.89 14.63; C138 2.94 0.83 14.77; H139 3.60 -0.03 14.61; H140 2.68 0.87 15.83; H141 3.51 1.74 14.55; C142 6.41 -0.44 15.90; N143 5.78 -1.51 15.16; C144 4.94 -2.35 16.00; H145 7.07 0.13 15.23; H146 7.01 -0.78 16.76; H147 5.64 0.24 16.27; H148 4.53 -3.17 15.41; H149 4.10 -1.76 16.38; H150 5.46 -2.78 16.87"}, "notes_on_the_results": {"doubts": ["The single point of the saddle has a force of 0.44 eV/Å, where the run that made its structure had 0.02. That run had no spin, and the single point has moments."]}, "run_times": ["search for the step's paths with the learned potential PET-MAD and D3(BJ) (150 atoms): 5,152 s on 16 vCPUs (AMD EPYC).", "first guesses at the step's saddles with the learned potential PET-MAD and D3(BJ) (150 atoms): 490 s on 16 vCPUs (AMD EPYC).", "searches for saddles and their ends with a learned potential, and not DFT, 3 runs (150 atoms): 6 to 198 s each on one shared H100.", "turning groups about their bonds, with no energies: 4 s on 4 vCPUs (AMD EPYC).", "relaxations with a learned potential, and not DFT, 2 runs (140 to 150 atoms): 14 to 38 s each on one shared H100.", "checks of the proposed structures with the learned potential PET-MAD and D3(BJ), 2 runs (150 atoms): 63 to 192 s each on 8 vCPUs (AMD EPYC).", "r²SCAN+rVV10 relaxation in our DFT code, with the learned potential PET-MAD choosing the steps, 8 runs (128 to 150 atoms): 55 to 209 s each on 16 vCPUs (AMD EPYC, Intel Xeon).", "r²SCAN+rVV10 single point in our DFT code, with a search for lower electronic states, 13 runs (128 to 150 atoms): 64 to 224 s each on 16 vCPUs (AMD EPYC, Intel Xeon).", "r²SCAN+rVV10 relaxation of a molecule in our DFT code, with the learned potential PET-MAD choosing the steps, 3 runs (10 to 22 atoms): 27 to 55 s each on 8 vCPUs (AMD EPYC, Intel Xeon).", "r²SCAN+rVV10 single point of a molecule in our DFT code, with a search for lower electronic states, 3 runs (10 to 22 atoms): 24 to 51 s each on 8 vCPUs (AMD EPYC, Intel Xeon).", "r²SCAN+rVV10 search for saddles and their ends in our DFT code, with the learned potential PET-MAD choosing the steps, 2 runs (150 atoms): 3,684 to 30,116 s each on 16 vCPUs (AMD EPYC, Intel Xeon).", "search for the lowest product with the learned potential PET-MAD and D3(BJ) (150 atoms): 472 s on 16 vCPUs (AMD EPYC).", "rev-vdW-DF2 single point of a molecule in our DFT code, with a search for lower electronic states, 2 runs (10 to 22 atoms): 20 to 23 s each on 8 vCPUs (AMD EPYC, Intel Xeon).", "RPBE single point of a molecule in our DFT code, with a search for lower electronic states, 2 runs (10 to 22 atoms): 12 to 14 s each on 8 vCPUs (AMD EPYC, Intel Xeon).", "HSE06-D3(BJ) single point of a molecule in our DFT code, with a search for lower electronic states (22 atoms): 12 s on one H200.", "ωB97M-V single point of a molecule in our DFT code, with a search for lower electronic states (22 atoms): 13 s on one H200.", "HSE06-D3(BJ) single point of a molecule in our DFT code, with a search for lower electronic states (10 atoms): 28 s on 8 vCPUs (Intel Xeon).", "ωB97M-V single point of a molecule in our DFT code, with a search for lower electronic states (10 atoms): 72 s on 8 vCPUs (Intel Xeon).", "rev-vdW-DF2 single point in our DFT code, with a search for lower electronic states (128 atoms): 32 s on 16 vCPUs (AMD EPYC).", "RPBE single point in our DFT code, with a search for lower electronic states (128 atoms): 52 s on 16 vCPUs (AMD EPYC).", "HSE06-D3(BJ) single point in our DFT code, with a search for lower electronic states (128 atoms): 16 s on one H200.", "ωB97M-V single point in our DFT code, with a search for lower electronic states (128 atoms): 810 s on 16 vCPUs (AMD EPYC).", "rev-vdW-DF2 single points on 4 structures in our DFT code, with a search for lower electronic states (150 atoms): 222 s on 16 vCPUs (AMD EPYC).", "RPBE single points on 4 structures in our DFT code, with a search for lower electronic states (150 atoms): 225 s on 16 vCPUs (Intel Xeon).", "HSE06-D3(BJ) single points on 4 structures in our DFT code, with a search for lower electronic states (150 atoms): 2,358 s on 16 vCPUs (Intel Xeon).", "ωB97M-V single points on 4 structures in our DFT code, with a search for lower electronic states (150 atoms): 4,743 s on 16 vCPUs (AMD EPYC).", "r²SCAN+rVV10 force constants by finite differences in our DFT code, 5 runs (128 to 150 atoms): 259 to 638 s each on 16 vCPUs (AMD EPYC, Intel Xeon).", "r²SCAN+rVV10 force constants by finite differences in our DFT code, 2 runs (10 to 22 atoms): 195 to 260 s each on 8 vCPUs (AMD EPYC, Intel Xeon).", "single points of a molecule or a capped cluster in HSE06-D3(BJ), ωB97M-V, r²SCAN+rVV10, in a triple-zeta basis, in our DFT code, 6 runs (10 to 36 atoms): 12 to 98 s each on 8 vCPUs (AMD EPYC, Intel Xeon).", "CCSD(T) of a molecule or a capped cluster in a triple-zeta basis, with MP2 in a quadruple-zeta one, in our DFT code, 2 runs (10 to 14 atoms): 24 to 56 s each on 8 vCPUs (Intel Xeon).", "CCSD(T) of a molecule or a capped cluster in a triple-zeta basis, with MP2 in a quadruple-zeta one, in our DFT code, 2 runs (22 to 26 atoms): 127 to 169 s each on 16 vCPUs (AMD EPYC).", "CCSD(T) of a molecule or a capped cluster in a triple-zeta basis, with MP2 in a quadruple-zeta one, in our DFT code, 2 runs (36 atoms): 389 to 645 s each on 32 vCPUs (AMD EPYC 9755, Intel Xeon)."]}